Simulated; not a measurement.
{"formula": "Li2MoSiN4", "space_group": "I-4", "property": "band gap", "method": {"name": "HSE06, without phonons or spin–orbit coupling, but for the values that name the coupling", "program": "our DFT code", "known_error": "In our tests on 150 semiconductors to which it gave 1 to 4 eV, HSE06 missed the measured gap by 0.3 eV on average, and was up to about 1 eV too narrow in ionic ones."}, "notes": ["HSE06's band edges were sought on its k-mesh, at points where the ground state's bands lie at or near their edges, and where its own levels pointed to a narrower gap. So a place that symmetry doesn't fix is usually taken from those bands, and is only rough.", "Coordinates of k are in the reciprocal axes of the conventional cell."], "structure": {"cell": {"a": 4.649, "c": 8.36}, "sites": [["Li", "2a", 0, 0, 0], ["Li", "2c", 0, 0.5, 0.25], ["Mo", "2b", 0, 0, 0.5], ["Si", "2d", 0, 0.5, 0.75], ["N", "8g", 0.1894, 0.2629, 0.6285]], "relaxed_in": "r²SCAN", "starting_structure": "a calculated one from the Alexandria database"}, "values": {"band_gap_eV": 3.13, "gap_type": "indirect", "valence_top_at": "near k = (0.02, 0.34, 1)", "conduction_bottom_at": "zone-boundary point k = (0, 0, 1)", "least_direct_gap_eV": 3.24, "least_direct_gap_at": "zone-boundary point k = (0, 0, 1)", "band_gap_with_spin_orbit_eV": 3.11}, "ground_state": {"method": "r²SCAN", "program": "our DFT code", "energy_above_hull_meV_per_atom": 70, "band_gap_eV": 2.32, "magnetic_order": "none"}, "repeats": [{"of": "relaxation and ground state", "report": ["VASP relaxed Li₂MoSiN₄ again in r²SCAN, from our DFT code's structure but with its own starting spins, with VASP's own PAW files and energies of the elements. Our DFT code's values are in brackets.", "It has space group I-4, with a = 4.649 Å (4.649 Å), c = 8.361 Å (8.360 Å), and no atom shifted by more than 0.001 Å within the cell.", "Formation energy: −0.879 eV per atom (−0.879).", "Volume: 11.29 Å³ per atom (11.29).", "Gap in HSE06: 3.11 eV (3.13).", "Gap in r²SCAN: 2.31 eV (2.32).", "For the gap, VASP ran HSE06 on a coarse k-mesh. Its gap is corrected by the change in our DFT code's from that mesh to the ground state's, which is under 0.01 eV."], "run_times": {"this_calculation": ["The learned potential PET-OMat, finite-difference Hessian to precondition DFT's relaxation (8 atoms): 11 s on 4 vCPUs (Intel Xeon).", "Our DFT code, HSE06 single point with band energies (8 atoms, 32 k-points, bands at 2 k-points): 8 s on 16 vCPUs (Intel Xeon)."]}}, {"of": "a study of the band edges with spin–orbit coupling", "report": ["VASP calculated the crystal again in r²SCAN with spin–orbit coupling, self-consistently and with no atom moved. VASP's levels were taken at the k-points of our DFT code's edges. The bands without the coupling are our DFT code's, and so is the finding of which levels have opposed spins.", "Band gap with the coupling: 2.29 eV, indirect, from a point near k = (0.02, 0.31, 1) to the zone-boundary point k = (0, 0, 1). At the conduction edge's k-point the direct gap is only 95 meV wider. Here k is in the reciprocal axes of the conventional cell.", "Without the coupling, neither edge is a threefold level that lies clear of the other bands, so no split-off energy is given.", "Spins at the valence edge: the band's two branches lie 42 meV apart. The edge is a valley away from the k-points at which time reversal makes them meet, so it has no linear coefficient.", "Spins at the conduction edge: the band's two branches lie within 1 meV of each other. Near the zone-boundary point k = (0, 0, 1) they have no splitting that is linear in k, or one with a coefficient under 0.05 eV Å. The fit gives about 0.024, which is too small for this tool to resolve."]}], "notes_on_the_results": {"notes": ["The gap with spin–orbit coupling is HSE06's, less the 0.02 eV that the coupling takes from the gap in r²SCAN on this structure."]}, "run_times": {"this_property": ["Our DFT code, HSE06 single point with band energies (8 atoms, 5×5×5 k-mesh, bands at 3 k-points): 16 s on 16 vCPUs (Intel Xeon).", "Our DFT code, r²SCAN+SOC single point with band energies (8 atoms, 5×5×5 k-mesh, with a search for the band edges over many further k-points): 10 s on 16 vCPUs (Intel Xeon).", "Together these used 6.9 vCPU-minutes.", "Of these, the runs added for a study of the band edges with spin–orbit coupling (methods run: r²SCAN+SOC) used 2.7 vCPU-minutes.", "A calculation may also rest on runs that weren't added for it."]}}